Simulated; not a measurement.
{"property": "adsorption energy", "adsorbate": "C2H4", "adsorbate_name": "ethylene", "adsorbate_formula": "C2H4", "surface": "a free monolayer of MoS₂", "series": ["Adsorption of the C2 hydrocarbons on a free monolayer of MoS₂, changing the order of the C–C bond", "Adsorption of C2H4 on layered materials, changing the material"], "definition": "The energy of the slab with one adsorbate, less those of the relaxed clean slab and the free adsorbate, so that a negative one means binding. It has no zero-point, thermal or spin–orbit term.", "method": "Plane-wave PAW DFT, with a dipole correction and Gaussian smearing of 0.01 eV, extrapolated to none. r²SCAN+rVV10 relaxed the slabs at a cutoff of 570 eV with a shifted 2×2 mesh. rev-vdW-DF2, RPBE-D3, HSE06-D3 and ωB97M-V are self-consistent single points on those structures, at 510 eV (570 for ωB97M-V). D3 is the dftd3 library's, with zero damping for RPBE and Becke–Johnson damping for HSE06. The free adsorbate is in a box, at Γ. The DFT code's cutoffs are the middle of a smooth edge, and its single points have its search for lower electronic states. The slab's runs have no spin, and that with the adsorbate was tested for a magnetic state.", "slab": "The sheet has the bulk crystal's lattice, and one atom is held so that it can't drift. Its cell has 32 S and 16 Mo, and one adsorbate on one side, which is 0.72 per nm².", "search": "The learned potential PET-MAD with D3 proposed poses from 80 starts and 48 further moves. DFT took a few steps in 10 trials, and went on to relax 4. The search was for the whole molecule, and didn't look for its reactions, whose products may lie much lower. Starts were put in contact, so a barrier may lie between the gas and a structure here.", "known_errors": "Against 9 measured energies of hydrocarbons, N₂ and CO on graphite or graphene, r²SCAN+rVV10 passed our check. It missed them by 0.01 eV on average (3% of their mean), and changes between like cases by 0.02 eV (7%). The other methods' errors in the energies were 6% in rev-vdW-DF2 and 6% in RPBE-D3. No other layered crystal was checked, so this case counts as unchecked. In 76 adsorptions of molecules on silicon and, less often, its oxide and nitride, mostly weak ones, the mean differences from our values corrected to CCSD(T) were 8% (0.05 eV) for r²SCAN+rVV10, 10% for rev-vdW-DF2, 12% for ωB97M-V, 15% for RPBE-D3 and 17% for HSE06-D3. In 70 random cases, two searches that were at least as thorough as this one differed by over 0.05 eV in five (by up to 1.2 eV, or about 50%), and in a sixth only one of them found a minimum with the molecule whole. So a lower structure is missed in a few per cent or more. In 25 cases, 1.3 to 2 times the area moved the energy by 0.02 eV on average (1%), and 0.19 at most. In 27 cases on nine crystalline faces, a slab half as thick again moved it by 0.01 eV on average (1%) and 0.08 at most, but on rutile TiO₂(110) the thickness moved it by up to 0.3 eV (12%).", "adsorption_energy_eV": {"r²SCAN+rVV10": -0.19, "rev-vdW-DF2": -0.19, "RPBE-D3": -0.22, "HSE06-D3": -0.28, "ωB97M-V": -0.23}, "agreement": "The 5 functionals agree on the sign. They span 0.09 eV, or 47% of r²SCAN+rVV10's value.", "in_r²SCAN+rVV10": {"geometry": {"about": "A bond here is a distance within 0.4 Å of the sum of two covalent radii, or 0.3 Å with H.", "binding": "No atom of it is within bonding distance of the surface, and it has no ordinary hydrogen bond.", "pair_that_comes_nearest_to_a_bond_ang": {"adsorbate C to surface S": 3.49}, "height_of_its_lowest_C_over_the_outermost_S_ang": 3.19, "its_most_changed_bonds_free_and_adsorbed_ang": {"C–C": [[1.325, 1.326]], "C–H": [[1.083, 1.084], [1.083, 1.084], [1.084, 1.085], [1.084, 1.084]]}, "largest_move_in_the_slab_but_for_H_ang": {"S": 0.0}, "shortest_distance_to_its_periodic_images_ang": 10.05}, "parts_of_the_energy_eV": {"straining_the_slab": 0.0, "straining_the_adsorbate": 0.0, "joining_the_two_in_those_shapes": -0.19}, "rVV10's_term_within_the_whole_eV": -0.14, "bader_charges_e": {"net_on_the_adsorbate's_atoms": 0.01}, "dipole_of_the_free_adsorbate_debye": 0.0, "shift_of_the_vacuum_level_on_adsorption_eV": -0.04, "vibrations": {"about": "Harmonic and unscaled. The slab is fixed. Modes against the surface are rough, and those under 100 cm⁻¹ aren't listed.", "free_per_cm": [3224, 3194, 3133, 3119, 1683, 1470, 1380, 1245, 1078, 973, 967, 831], "adsorbed_per_cm": [3218, 3190, 3126, 3114, 1674, 1465, 1374, 1240, 1069, 974, 966, 827, 128, 102], "change_of_zero_point_energy_on_adsorption_eV": 0.02}, "structure": {"about": "In Å, from the slab's nearest atom, with z along the outward normal.", "cell_ang": [[12.693, 0.0, 0.0], [-6.346, 10.992, 0.0], [0.0, 0.0, 24.0]], "adsorbate": ["C 1.11 1.41 3.19", "C 1.79 0.28 3.20", "H 0.08 1.46 2.85", "H 1.55 2.34 3.53", "H 2.82 0.23 3.54", "H 1.35 -0.66 2.85"], "nearest_atoms_of_the_slab": ["S 0.00 0.00 0.00", "S 3.18 0.00 0.00", "S 1.59 2.75 0.00", "S -1.58 2.75 0.00", "S 1.59 -2.75 0.00", "S -3.17 0.00 0.00", "S -1.58 -2.75 0.00", "Mo 1.59 0.92 -1.55", "Mo -1.58 0.92 -1.55", "S 4.76 2.75 0.00"]}}, "orbital_levels_from_the_vacuum_eV": {"about": "A thin slab's edges differ from a thick crystal's, and may be those of either face. An empty level within 1.2 eV of the vacuum is left out.", "r²SCAN+rVV10": {"clean_slab_over_the_whole_zone": {"highest_filled": -6.16, "lowest_empty": -4.4}, "free_adsorbate": {"highest_filled": -6.95}, "clean_slab_on_the_mesh": {"highest_filled": -6.19, "lowest_empty": -4.34}, "with_the_adsorbate_on_the_mesh": {"highest_filled": -6.13, "lowest_empty": -4.29, "shares_of_those_on_the_adsorbate": [0.02, 0.0]}}, "HSE06": {"clean_slab_over_the_whole_zone": {"highest_filled": -6.38, "lowest_empty": -4.23}, "free_adsorbate": {"highest_filled": -7.51}, "clean_slab_on_the_mesh": {"highest_filled": -6.44, "lowest_empty": -4.16}, "with_the_adsorbate_on_the_mesh": {"highest_filled": -6.41, "lowest_empty": -4.13, "shares_of_those_on_the_adsorbate": [0.02, 0.0]}}}, "runs_below": "They are those on the slab with its adsorbate, and any that ran out of memory. The references' had like inputs, and are left out with their warnings. The first steps were stopped after six on purpose, which the DFT code can call a failure.", "run_times": ["search for poses with the learned potential PET-MAD-S 1.6.0 and D3 (54 atoms): 411 s on 16 vCPUs (AMD EPYC).", "r²SCAN+rVV10 first steps from several poses in the DFT code, 3 runs (54 atoms): 329 to 571 s each on 8 vCPUs (AMD EPYC, Intel Xeon).", "r²SCAN+rVV10 relaxation, 4 runs (54 atoms): 43 to 162 s each on 8 vCPUs (AMD EPYC).", "r²SCAN+rVV10 forces at displaced structures, for vibrations, in the DFT code (54 atoms): 1,619 s on 8 vCPUs (AMD EPYC).", "r²SCAN+rVV10 single point, 2 runs (54 atoms): 429 to 580 s each on 8 vCPUs (AMD EPYC).", "rev-vdW-DF2 and RPBE single points (54 atoms): 69 s on 8 vCPUs (AMD EPYC).", "HSE06 single point (54 atoms): 16 s on one H200.", "ωB97M-V single point (54 atoms): 43 s on one H200."]}